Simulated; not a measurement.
{"formula": "Li2BeSiS4", "space_group": "I-4", "property": "phonon spectrum", "method": {"name": "harmonic phonons by finite displacements in r²SCAN", "program": "The DFT code for the forces and phonopy 4.13 for the interpolation, with our own scripts for the force constants and sums", "known_error": "In our tests of r²SCAN on insulators without moments, the highest optical frequency at Γ, without any longitudinal shift, was typically 1.3% from the measured one (91 crystals) and the entropy at 298 K 1.2% (62), with nine in ten within about 6 and 4%, but one soft polar mode was 30% too low."}, "notes": ["The force constants are from frozen waves at 4 distinct wavevectors, on a superlattice that is at least 10 Å across.", "The LO–TO splitting is from Born charges and ε∞ found by perturbation theory with r²SCAN.", "The optical frequencies at Γ are without the shift of the longitudinal modes.", "The sums over the modes are given whether or not the crystal survives to each temperature, and leave out anharmonicity and thermal expansion.", "An instability between the calculated wavevectors could be missed, as could a weak one to a uniform strain.", "The Debye temperature is that of a Debye spectrum with the same mean frequency, and can lie far from the usual one, which rests on the sound waves.", "The dispersion's lines are in the reciprocal axes of the conventional cell, and run from Γ up to the wave that doubles the primitive cell. A point with * is interpolated, which is least sure for the lowest branches, and can make a real mode imaginary. At ζ = 0 the longitudinal modes have their shift for that direction.", "Wavevectors q are in the reciprocal axes of the conventional cell.", "The remaining notes are on the crystal's structure and ground state.", "The gap in r²SCAN is typically 20 to 30% too narrow, by our tests."], "structure": {"cell": {"a": 5.488, "c": 9.454}, "sites": [["Li", "2a", 0, 0, 0], ["Li", "2c", 0, 0.5, 0.25], ["Be", "2b", 0, 0, 0.5], ["Si", "2d", 0, 0.5, 0.75], ["S", "8g", 0.2033, 0.2516, 0.6226]], "relaxed_in": "r²SCAN", "starting_structure": "a calculated one from the Alexandria database"}, "values": {"has_imaginary_modes": false, "highest_frequency_cm-1": 603, "optical_frequencies_at_gamma_cm-1": [144, 144, 215, 227, 231, 249, 249, 278, 329, 349, 349, 370, 389, 389, 401, 472, 494, 494, 520, 542, 542], "highest_longitudinal_frequency_at_gamma_cm-1": 603, "frequencies_at_zone_boundary_cm-1": {"q = (1/2, 0, 1/2)": [80, 98, 134, 149, 171, 191, 194, 206, 235, 248, 284, 322, 332, 351, 365, 395, 398, 408, 478, 491, 521, 541, 554, 585], "q = (0, 0, 1)": [106, 106, 152, 152, 161, 168, 192, 196, 196, 217, 313, 343, 348, 348, 355, 382, 396, 396, 489, 489, 534, 551, 587, 587], "q = (1/2, 1/2, 0)": [111, 111, 115, 120, 141, 163, 193, 201, 253, 264, 317, 334, 337, 359, 366, 378, 393, 407, 480, 494, 540, 544, 551, 554]}, "dispersion_cm-1": {"(ζ, 0, 0)": {"ζ = 0": [0, 0, 0, 144, 144, 215, 227, 231, 249, 250, 278, 329, 349, 363, 370, 389, 401, 402, 472, 494, 517, 520, 542, 603], "ζ = 1/4*": [53, 65, 90, 135, 150, 203, 215, 230, 233, 249, 289, 321, 345, 362, 364, 393, 400, 405, 472, 493, 519, 524, 546, 597], "ζ = 1/2*": [87, 114, 120, 141, 165, 180, 204, 217, 232, 240, 290, 321, 332, 352, 365, 395, 400, 409, 481, 491, 524, 539, 547, 589], "ζ = 3/4*": [100, 122, 128, 150, 159, 169, 197, 209, 216, 233, 297, 336, 339, 344, 360, 387, 397, 405, 490, 496, 526, 543, 571, 587], "ζ = 1": [106, 106, 152, 152, 161, 168, 192, 196, 196, 217, 313, 343, 348, 348, 355, 382, 396, 396, 489, 489, 534, 551, 587, 587]}, "(ζ, ζ, 0)": {"ζ = 0": [0, 0, 0, 144, 144, 215, 227, 231, 249, 250, 278, 329, 349, 363, 370, 389, 401, 402, 472, 494, 517, 520, 542, 603], "ζ = 1/8*": [42, 49, 63, 142, 145, 210, 216, 229, 241, 249, 286, 325, 351, 354, 372, 389, 400, 405, 472, 494, 519, 521, 545, 598], "ζ = 1/4*": [79, 92, 109, 138, 142, 184, 197, 222, 242, 246, 302, 324, 339, 356, 371, 389, 398, 408, 474, 494, 522, 528, 551, 584], "ζ = 3/8*": [106, 110, 118, 128, 151, 167, 174, 216, 241, 262, 313, 329, 335, 360, 364, 385, 394, 408, 478, 494, 531, 537, 554, 566], "ζ = 1/2": [111, 111, 115, 120, 141, 163, 193, 201, 253, 264, 317, 334, 337, 359, 366, 378, 393, 407, 480, 494, 540, 544, 551, 554]}, "(0, 0, ζ)": {"ζ = 0": [0, 0, 0, 144, 144, 215, 227, 231, 249, 249, 278, 349, 349, 354, 371, 389, 389, 401, 494, 494, 516, 542, 542, 560], "ζ = 1/4*": [38, 38, 54, 144, 144, 209, 211, 241, 242, 242, 283, 348, 348, 353, 366, 391, 391, 398, 492, 492, 519, 549, 549, 559], "ζ = 1/2*": [73, 73, 105, 143, 143, 191, 198, 226, 226, 243, 296, 347, 347, 350, 358, 392, 394, 394, 490, 490, 526, 556, 566, 566], "ζ = 3/4*": [98, 98, 145, 147, 147, 175, 189, 206, 206, 231, 308, 345, 348, 348, 354, 385, 395, 395, 489, 489, 532, 553, 581, 581], "ζ = 1": [106, 106, 152, 152, 161, 168, 192, 196, 196, 217, 313, 343, 348, 348, 355, 382, 396, 396, 489, 489, 534, 551, 587, 587]}}, "density_of_states": {"bin_width_cm-1": 40, "percent_of_modes": [0, 2, 8, 10, 8, 9, 5, 4, 13, 10, 5, 2, 7, 11, 5, 0]}, "mean_frequency_cm-1": 322, "mean_frequency_by_element_cm-1": {"Li": 330, "Be": 474, "Si": 398, "S": 260}, "debye_temperature_of_the_mean_frequency_K": 617, "widest_gap_cm-1": 62, "branch_groups": [{"branches": 18, "range_cm-1": [0, 409], "kinetic_energy_percent": {"S": 58, "Li": 33}}, {"branches": 2, "range_cm-1": [471, 499], "kinetic_energy_percent": {"Be": 42, "S": 34, "Si": 23}}, {"branches": 4, "range_cm-1": [516, 603], "kinetic_energy_percent": {"Be": 40, "Si": 35, "S": 22}}], "zero_point_energy_meV_per_atom": 59.8, "vibrational_free_energy_meV_per_atom": {"50 K": 60, "100 K": 58, "200 K": 49, "298 K": 32, "600 K": -58, "1000 K": -233}, "vibrational_entropy_J_per_K_mol_atoms": {"50 K": 1.1, "100 K": 4.6, "200 K": 13.0, "298 K": 20.2, "600 K": 35.7, "1000 K": 48.0}, "isochoric_heat_capacity_J_per_K_mol_atoms": {"50 K": 2.7, "100 K": 8.1, "200 K": 16.2, "298 K": 20.0, "600 K": 23.5, "1000 K": 24.4}, "isochoric_specific_heat_at_298_K_J_per_g_K": 0.894, "mean_on_site_force_constant_N_per_m": {"Li": 48, "Be": 128, "Si": 316, "S": 164}, "rms_displacement_along_one_axis_at_298_K_Å": {"Li": 0.137, "Be": 0.102, "Si": 0.085, "S": 0.097}, "rms_displacement_along_one_axis_at_0_K_Å": {"Li": 0.092, "Be": 0.07, "Si": 0.048, "S": 0.053}, "rms_displacement_by_axis_at_298_K_Å": {"Li": {"c": 0.154, "perpendicular to c": 0.127}, "Be": {"c": 0.102, "perpendicular to c": 0.102}, "Si": {"c": 0.085, "perpendicular to c": 0.085}, "S": {"c": 0.103, "perpendicular to c": 0.094}}}, "ground_state": {"method": "r²SCAN", "program": "dft", "energy_above_hull_meV_per_atom": 0, "magnetic_order": "none"}, "notes_on_the_results": {"notes": ["The zone's boundary is listed only where a wave doubles the cell. The softest mode there has 74% of its kinetic energy on S and 14% on Si. S moves furthest."]}, "run_times": {"this_property": ["r²SCAN single point, 59 runs: from 12 s (8 atoms, 128 k-points) to 47 s (16 atoms, 64 k-points) on 4 vCPUs (Intel Xeon), summing to 25 min.", "r²SCAN DFPT permittivity and Born charges with their ground state (8 atoms, 75 k-points, further k-points of its own for the field's response): 19 s on 4 vCPUs (Intel Xeon).", "phonopy, phonon spectrum and thermal properties from given force constants (8 atoms): 3 s on 4 vCPUs (AMD EPYC).", "phonopy, phonon density of states from given force constants (8 atoms): 2 s on 4 vCPUs (AMD EPYC).", "phonopy, phonon dispersion from given force constants (8 atoms): 2 s on 4 vCPUs (AMD EPYC).", "Together these used 1.7 vCPU-hours."]}}